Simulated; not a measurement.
{"formula": "BaAgP", "space_group": "Cmcm", "property": "refractive index and optical absorption", "method": {"name": "r²SCAN+rVV10 by independent particles, moved to HSE06's gap, without excitons, local fields, phonons or spin–orbit coupling", "program": "dft", "known_error": "In our tests on 54 crystals with direct gaps over 1.2 eV, it missed the refractive index measured below the gap by 3% on average, while Abbe numbers were about a quarter too high, and absorption near the edge was often only half the measured."}, "notes": ["The onsets share the error of HSE06's gap. In our tests on 80 compounds of Cu or Ag, HSE06 missed the measured gap by 0.35 eV on average, and was usually too narrow.", "Coordinates of k are in the reciprocal axes of the conventional cell."], "caution": "Some of these results are doubtful; see the notes after them.", "values": {"refractive_index_at_long_wavelengths": 3.29, "electronic_permittivity": 10.9, "refractive_index_at_589_nm": 3.7, "refractive_index_at_589_nm_by_polarisation": {"along a": 3.47, "along b": 3.87, "along c": 3.8}, "birefringence_at_long_wavelengths": 0.381, "birefringence_at_589_nm": 0.402, "abbe_number": null, "onset_of_direct_absorption_at_1_per_μm_eV": 0.67, "onset_above_band_gap_eV": 0.02, "onset_of_direct_absorption_at_10_per_μm_eV": 1.68, "direct_absorption_at_589_nm_per_μm": 22, "efficiency_of_an_ideal_solar_cell_0.5_μm_thick_by_direct_absorption_percent": 20.1}, "structure": {"cell": {"a": 6.38, "b": 8.108, "c": 6.297}, "sites": [["Ba", "4c", 0, 0.3605, 0.25], ["Ag", "4a", 0, 0, 0], ["P", "4c", 0, 0.7697, 0.25]], "relaxed_in": "r²SCAN+rVV10", "starting_structure": "a calculated one from the Alexandria database"}, "ground_state": {"method": "r²SCAN+rVV10", "program": "dft", "energy_above_hull_meV_per_atom": 94, "magnetic_order": "none"}, "notes_on_the_results": {"notes": ["Every transition is moved up by 0.33 eV, which makes the least direct gap 0.65 eV, as in HSE06. That is also its band gap.", "The transition across r²SCAN+rVV10's least direct gap, at the zone-boundary point k = (0, 1, 0), is allowed: its Kane energy 2|p|²/m is 1.54 eV, as a mean over polarisations (0.00 along a, 0.00 along b and 4.6 along c).", "Some polarisation reaches 1 per μm at 0.65 eV, and at 1.57 eV all of them do, a spread of 0.91 eV. By axis, it is first reached at 1.30 eV along a, 1.57 eV along b and 0.65 eV along c.", "Up to 8 eV, the mean ε₂, smoothed by 0.1 eV, has peaks of 1.7 at 0.9 eV and 15 at 3.4 eV.", "Light of 589 nm lies above the direct gap, so the index there is the real part of a complex one, which we haven't tested and which can change fast with the wavelength. The mean index doesn't rise from 656 nm to 486, where it is 3.77 and 3.46, so it has no Abbe number.", "Sunlight (AM1.5G) offers 61.1 mA/cm² above the band gap of 0.65 eV, of which a film 500 nm thick on a mirror, with no reflection at its front, absorbs 57.8. With only the radiative loss of a perfect absorber with that gap, a film's efficiency would be 20.1%. That is as uncertain as the absorption near the edge.", "The shift exceeds the gap that it corrects, so the strength of the absorption near the edge is uncertain.", "The remaining notes are on the crystal's structure and ground state.", "The crystal lies 94 meV per atom above another structure of this formula, a measured one (COD 7209317) in space group P6_3/mmc.", "In r²SCAN+rVV10, a gap as narrow as this crystal's is often half the real one, or less."]}, "run_times": {"this_property": ["HSE06 single point with band energies (6 atoms, 108 k-points, bands at 2 k-points): 16 s on 16 vCPUs (Intel Xeon).", "r²SCAN+rVV10 single point with independent-particle optics (6 atoms, 192 k-points, 96-point k-mesh for the optics, 74 bands, k·p interpolation between the k-points): 66 s on 4 vCPUs (Intel Xeon).", "r²SCAN+rVV10 single point with independent-particle optics (6 atoms, 192 k-points, 1 k-point for the optics, 19 empty bands): 34 s on 4 vCPUs (Intel Xeon).", "Together these used 11 vCPU-minutes."]}}